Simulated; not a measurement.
{"formula": "ZrNb2Si2", "space_group": "P4/mbm", "property": "optical response and colour of a metal", "method": {"name": "r²SCAN", "program": "dft", "known_error": "In our tests on 21 metals, its reflectance near 633 nm missed the measured one by 4 percentage points in the median, but by 19 to 28 in copper, TiN and AuAl₂, and in an earlier test by 38 in VN."}, "notes": ["The spectrum is that of independent particles, without local fields or spin–orbit coupling. The free electrons' damping isn't calculated, but taken as 0.1 eV. The transitions between bands are smeared by 0.1 eV, and their lifetimes, which would smooth peaks and dips, are left out.", "A reflectance is a flat surface's at normal incidence, and the colour is that of its mirror reflection in daylight. They and ε are means over polarisations. The film is free-standing and has that mean ε, and the sunlight is AM1.5G. The sphere is far smaller than the wavelength, and a value for a range is a mean over photon energy.", "The lowest plasmon is taken as the first energy at which ε₁ rises through zero with an ε₂ under 2, or under 5 if that zero is sharp. The strongest peak of energy loss can lie far higher. Over 8 eV ε₁ often grazes zero, so the plasmon can be many eV wide, and another zero could have counted. Its energy hasn't been tested against measurement."], "structure": {"cell": {"a": 6.904, "c": 3.498}, "sites": [["Zr", "2a", 0, 0, 0], ["Nb", "4h", 0.1708, 0.6708, 0.5], ["Si", "4g", 0.376, 0.876, 0]], "relaxed_in": "r²SCAN", "starting_structure": "a calculated one from the Open Quantum Materials Database"}, "values": {"unscreened_plasma_energy_of_free_electrons_eV": 2.75, "least_unscreened_plasma_energy_over_polarisations_eV": 2.51, "polarisation_of_plasmon_and_onset": "along c", "lowest_plasmon_eV": 19.28, "interband_onset_eV": null, "reflectance_percent": {"450 nm": 49, "550 nm": 52, "633 nm": 53, "650 nm": 53}, "permittivity_at_633_nm": {"ε1": 3.5, "ε2": 22}, "interband_ε2": {"0.5 eV": 49, "0.75 eV": 46, "1 eV": 39, "1.25 eV": 37, "1.5 eV": 28, "2 eV": 22, "3 eV": 17, "5 eV": 11}, "colour_CIELAB": {"L*": 77, "a*": 0, "b*": 3, "C*": 3}, "sunlight_absorbed_by_an_opaque_piece_percent": 44, "daylight_through_a_10_nm_film_percent": 22, "width_of_hyperbolic_range_eV": 0.0, "absorption_of_a_small_sphere_in_water_um2_per_um3": {"400 to 700 nm": 12, "700 to 1350 nm": 4.3}, "mean_interband_ε2_from_800_to_2500_nm": 40}, "ground_state": {"method": "r²SCAN", "program": "dft", "energy_above_hull_meV_per_atom": 65, "magnetic_order": "none"}, "notes_on_the_results": {"notes": ["The free electrons' plasma energy is 2.75 eV (2.5 across c and 3.2 along c). The plasmon is given for light polarised along c, where the crystal conducts best. That polarisation's ε₁ first rises through zero at 0.49 eV, but with an ε₂ of 84 that is too damped to count as a plasmon. The lowest zero that is sharp, or has little loss, is the plasmon at 19.28 eV.", "Up to 8 eV, the mean ε₂ of the transitions between bands has a local peak of 12 at 6.6 eV. For light polarised along c, the ε₂ of the transitions between bands is already over 1 at 0.3 eV, the lowest energy that is looked at, so no onset is given. A clear window, in which it stays under 1 just above the plasmon, is looked for only where the plasmon lies under 5 eV.", "At 633 nm, depending on the polarisation, it reflects 54% across c and 49% along c, a contrast of 5 points.", "The absorption of a small sphere of it in water has no strong, clear peak between 0.5 and 5 eV, but rises to 46 μm² per μm³ by 5 eV. The sphere's plasmon needs ε₁ near −3.5 and a small ε₂.", "From 5.71 eV to 6.63 eV, ε₁ is negative for one polarisation and positive for another, and that is the widest of several such stretches. But to count as hyperbolic it has to be larger in size than ε₂ in both, and no such range is 0.05 eV wide. Within that stretch it comes nearest at 6.13 eV, where ε is 1.6 + 9.1i across c and −1.5 + 8.6i along c."]}, "run_times": {"this_property": ["r²SCAN single point with independent-particle optics (10 atoms, 350 k-points, 175-point k-mesh for the optics, 129 bands, k·p interpolation between the k-points): 53 s on 4 vCPUs (AMD EPYC)."]}}